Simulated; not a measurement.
{"formula": "Y3Sc2Cu3", "space_group": "Immm", "property": "electron–phonon coupling and superconductivity", "method": {"name": "Harmonic phonons and their coupling to the electrons by linear response in r²SCAN, without spin–orbit coupling, and then the isotropic Eliashberg equations, with an assumed μ* of 0.13, the conventional value (arXiv:cond-mat/9604124), which we take at the phonons' root mean square energy", "program": "dft", "known_error": "In our tests on 39 superconductors it gave 0.3 to 5.5 times the measured transition temperature, and typically 1.3 times, on 20 its λ was typically 1.5 times the value inferred from experiment, and a few metals that hardly superconduct, or don't, got transitions of up to 12 K."}, "notes": ["The mesh of phonons stands for a supercell 15 Å wide. The electrons' smearing of 0.4 eV, with which the phonons were calculated, can hide a weak charge-density wave. For the sums over the Fermi surface, the phonons and their coupling were interpolated onto a much denser mesh.", "Spin fluctuations are left out, and if they are strong here they would lower the transition, or remove it.", "Our own script gets the gap at 0 K, which is Δ and not 2Δ, from the isotropic transition by Mitrović's fit, the coherence length from that gap, and the penetration depth from λ and the plasma energy, as means over directions for a crystal without defects."], "values": {"electron_phonon_coupling_lambda": 0.51, "lambda_by_the_element_that_moves": {"Y": 0.16, "Sc": 0.15, "Cu": 0.19}, "three_lowest_branches_share_of_lambda_percent": 20, "most_strongly_coupled_share_of_the_zone_that_gives_half_of_lambda_percent": 40, "superconducting_temperature_K": 1.1, "superconducting_temperature_at_other_mu_star_K": {"0.10": 1.9, "0.16": 0.6}, "superconducting_temperature_anisotropic_K": 1.3, "superconducting_temperature_by_mcmillans_formula_K": 1.3, "superconducting_temperature_by_allen_and_dynes_formula_K": 1.3, "superconducting_gap_meV": 0.17, "gap_spread_percent": 56, "london_penetration_depth_nm": 71, "coherence_length_nm": 270, "sommerfeld_coefficient_with_phonon_enhancement_mJ_per_K2_per_mol_of_formula_units": 24, "states_of_both_spins_at_fermi_level_per_eV_per_atom": 0.85, "plasma_energy_eV": 3.4, "root_mean_square_fermi_speed_1e6_m_per_s": 0.34, "coupling_weighted_logarithmic_mean_phonon_energy_meV": 13, "coupling_weighted_root_mean_square_phonon_energy_meV": 16, "lambda_times_mean_square_phonon_energy_meV2": 140, "phonon_energy_below_which_half_of_lambda_lies_meV": 14, "highest_phonon_energy_meV": 30}, "structure": {"cell": {"a": 3.443, "b": 4.966, "c": 20.371}, "sites": [["Y", "2a", 0, 0, 0], ["Y", "4j", 0.5, 0, 0.3807], ["Sc", "4i", 0, 0, 0.228], ["Cu", "2c", 0.5, 0.5, 0], ["Cu", "4j", 0.5, 0, 0.1223]], "relaxed_in": "r²SCAN", "starting_structure": "a calculated one from the Alexandria database"}, "ground_state": {"method": "r²SCAN", "program": "dft", "energy_above_hull_meV_per_atom": 45, "magnetic_order": "none"}, "notes_on_the_results": {"notes": ["The anisotropic transition temperature is from equations that let the gap vary over the Fermi surface, and follow the density of states away from the Fermi level. At a quarter of that temperature, the middle 90% of the states at the Fermi level have gaps of 0.14 to 0.24 meV, a spread of 56% of their mean.", "With an eighth of the points on the mesh for the Fermi surface, λ comes out within 1%, and the transition within 0.1 K. The full mesh's density of states is within 3% of the converged one. The phonons' own mesh wasn't refined. The phonons were calculated directly at none of the wavevectors that would double the primitive cell, so an instability there could be missed."]}, "run_times": {"this_property": ["r²SCAN single point, 2 runs (8 atoms): 13 s (64 k-points) and 36 s (512 k-points) on 4 vCPUs (Intel Xeon).", "r²SCAN relaxation (8 atoms, 288 k-points, 2 steps): 15 s on 16 vCPUs (Intel Xeon).", "r²SCAN DFPT electron–phonon coupling with its ground state, Boltzmann resistivity and Eliashberg equations (8 atoms, 120 k-points, 15-point q-mesh, 3,240-point fine k- and q-mesh): 23 min on 60 vCPUs (Intel Xeon).", "Together these used 23 vCPU-hours."]}}